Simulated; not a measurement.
{"formula": "LaCo4Ga6", "space_group": "P-6m2", "property": "relaxed structure and formation energy", "method": {"name": "r²SCAN", "program": "dft", "known_error": "On magnetic metals in our tests, it missed measured formation enthalpies by 0.08 eV per atom and volumes by 2% on average. Its competing phases and elements may have used any of our builds. Put on one zero, their energies agreed within 0.13 meV per atom in nine of ten, but about one magnetic run in fifty ended in another state."}, "notes": ["A learned potential took the relaxation's first steps, and DFT finished it. No distortion of lower symmetry was looked for, except any that an order of spins or orbitals brings, so the crystal may be unstable against one.", "The hull is built from a list of measured and predicted phases of these elements, in the same method. Most of those were relaxed by a learned potential and then loosely by DFT, which in a few left the potential's cell as it was.", "In our tests the cohesive energies of 22 transition metals missed by 0.4 eV per atom on average, and a compound carries its elements' errors in proportion.", "The states at the Fermi level are averaged over about 0.1 eV.", "A label such as Co1 counts that element's sites, in the structure's order.", "The formation energy is relative to double hcp La, ferromagnetic fcc Co (lower in r²SCAN than its usual form) and α-Ga.", "Our list of phases has no other structure of this formula, so none was compared.", "r²SCAN puts the magnetic metals Cr, Fe and Co too low in energy beside many of their compounds, so one that has been made can seem unstable, most of all where that element is among its competing phases. In our tests, the formation energies of CoSb, Co₂P, Zr₂Co, HfCo₂, FeGe, FeSi and Cr₃Si lay about 0.1 to 0.2 eV per atom above measured ones, but those of Pt's alloys with Cr or Fe (CrPt₃, FePt, FePt₃ and Fe₃Pt) lay about as far below.", "r²SCAN can give a metal moments that are too large, or that the real one lacks, and can choose the wrong order."], "caution": "Some of these results are doubtful; see the notes after them.", "structure": {"cell": {"a": 6.929, "c": 4.038}, "sites": [["La", "1a", 0, 0, 0], ["Co", "1c", "1/3", "2/3", 0], ["Co", "3k", 0.7809, 0.2191, 0.5], ["Ga", "3j", 0.5309, 0.4691, 0], ["Ga", "3k", 0.2018, 0.7982, 0.5]], "relaxed_in": "r²SCAN", "before_relaxation": {"source": "a calculated one from the Alexandria database", "space_group": "P-6m2", "cell": {"a": 6.968, "c": 3.998}, "sites": [["La", "1a", 0, 0, 0], ["Co", "1c", "1/3", "2/3", 0], ["Co", "3k", 0.7848, 0.2152, 0.5], ["Ga", "3j", 0.5328, 0.4672, 0], ["Ga", "3k", 0.1991, 0.8009, 0.5]]}}, "values": {"formation_energy_eV_per_atom": -0.215, "energy_above_hull_meV_per_atom": 146, "cohesive_energy_eV_per_atom": 3.84, "band_gap_eV": 0.0, "states_at_fermi_level_per_eV_per_atom": 0.61, "unenhanced_sommerfeld_coefficient_mJ_per_K2_per_mol_of_atoms": 1.44, "density_g_per_cm3": 7.84, "volume_Å3_per_atom": 15.26, "magnetic_order": "antiferromagnetic", "kind_of_order_is_decided_in_this_method": true, "net_moment_μB_per_formula_unit": 0.0, "dimensions_of_bonding": 3, "is_polar": false, "nearest_neighbours_Å": {"Co–Co": 2.37, "Co–Ga": 2.37, "La–Ga": 3.15}, "neighbours": {"La": "12 Ga (6 at 3.15 and 6 at 3.48 Å), 6 Co at 3.32 Å and 2 La at 4.04 Å [3 more Co at 4.00 Å]", "Co1": "9 Ga (3 at 2.37 and 6 at 2.56 Å)", "Co2": "2 Co at 2.37 Å, 6 Ga at 2.53 Å and 2 La at 3.32 Å", "Ga1": "5 Co (1 at 2.37 and 4 at 2.53 Å), 6 Ga (2 at 2.82 and 4 at 2.91 Å) and 2 La at 3.48 Å", "Ga2": "4 Co (2 at 2.53 and 2 at 2.56 Å), 6 Ga (2 at 2.73 and 4 at 2.91 Å) and 2 La at 3.15 Å"}, "lowest_mixture_of_other_formulas": [{"formula": "CoGa", "space_group": "Pm-3m", "share_of_atoms": 0.727, "formation_energy_eV_per_atom": -0.189, "structure_is_from": "the Materials Project"}, {"formula": "LaGa2", "space_group": "P6/mmm", "share_of_atoms": 0.273, "formation_energy_eV_per_atom": -0.819, "structure_is_from": "the Materials Project"}], "energy_above_that_mixture_meV_per_atom": 146}, "notes_on_the_results": {"notes": ["In its magnetic order, a distortion strains the crystal by up to 0.5% and shifts atoms by up to 0.05 Å, which is averaged out in the structure that is given."]}, "run_times": {"relaxation_and_ground_state": ["The learned potential PET-OMat, first guess at the structure, which DFT may not use (11 atoms): 8 s on 4 vCPUs (AMD EPYC).", "r²SCAN single point (11 atoms, 96 k-points, spin-polarised): 2.2 min on 4 vCPUs (Intel Xeon).", "r²SCAN relaxation, 6 runs (spin-polarised): from 19 s (11 atoms, 270 k-points, 5 steps) to 2.6 min (22 atoms, 384 k-points, 2 steps) on 16 vCPUs (AMD EPYC), summing to 10 min.", "r²SCAN single point, 4 runs (11 atoms): from 27 s (360 k-points, light settings) to 2.0 min (588 k-points, spin-polarised) on 4 vCPUs (Intel Xeon), summing to 4.6 min.", "r²SCAN single point, 11 runs (spin-polarised): from 17 s (11 atoms, 768 k-points) to 76 s (22 atoms, 180 k-points, light settings) on 16 vCPUs, summing to 8.0 min.", "r²SCAN single point with band energies (22 atoms, 384 k-points, bands at 172 k-points, spin-polarised): 4.6 min on 16 vCPUs (Intel Xeon).", "Together these used 6.6 vCPU-hours."]}}